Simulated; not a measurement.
{"formula": "In2O3", "space_group": "Ia-3", "property": "point defect", "of": {"defect": "Hf on In's site", "site": ["In", "24d", 0.2839, 0, 0.25]}, "method": {"name": "r²SCAN supercell at one k-point, searched from several starting structures in PBEsol, relaxed in VASP, given its energies by single points in our DFT code, corrected for its size, and set against HSE06's band edges, with VASP's changes of energy in a larger supercell of 160 atoms", "program": "VASP 6.6.1 for the supercells' structures, with our DFT code for their energies, our DFT code for the band edges and the permittivity, and pydefect 0.10.1 for the correction", "known_error": "Twenty donors' levels were 0.15 eV from measured ones on average, but the seven deeper than 0.1 eV were 0.4 off and the worst 1.4; formation energies were 0.5 eV off for Schottky and Frenkel pairs, nearly all in halides, and a like calculation of neutral oxygen vacancies was 0.8 eV off; those tests had no larger supercell. All those tests but the oxygen vacancies' had VASP's energies for the supercells, and not our DFT code's. The cells weren't relaxed again in our DFT code, which would usually change the energies only slightly."}, "notes": ["O₂ is taken as no richer than at 1000 K and 1 bar, and all else is at 0 K.", "Only the nearest neighbours are listed, so longer bonds may be left out. An element's sites are numbered in the order in which the structure lists them. HSE06 often makes so wide a gap too narrow, by a few tenths of an eV or, in the widest, by over 2 eV, so levels may lie further from one edge or both than is given, and one just inside the true gap may be missed. The edges' error also passes into the formation energies of charged states, and of those with a shallow or localised carrier.", "Spin–orbit coupling is left out, though it is strong in the 5d shell of Hf, so any level or spin that involves that shell is less sure.", "The remaining notes are on the crystal's structure and ground state.", "The gap of an oxide of Zn, Cd, In or tetravalent Sn in r²SCAN is often half the real one."], "caution": "Some of these results are doubtful; see the notes after them.", "structure": {"cell": {"a": 10.158}, "sites": [["In", "8a", 0, 0, 0], ["In", "24d", 0.2839, 0, 0.25], ["O", "48e", 0.0954, 0.1402, 0.6321]], "relaxed_in": "r²SCAN", "starting_structure": "a measured one from the Crystallography Open Database"}, "values": {"host_band_gap_eV": 2.6, "stable_charges": [1, 0], "further_charges_may_be_stable": true, "transition_levels": [{"charges": "+1/0", "above_valence_band_eV": 2.57, "below_conduction_band_eV": 0.03, "kind": "shallow donor"}], "formation_energy_with_fermi_level_at_valence_band_top_eV": {"+1": -2.81, "0": -0.24}, "formation_energy_with_fermi_level_in_mid_gap_eV": -1.51, "growth_for_these_energies": {"favours_the_defect": "most", "chemical_potentials_from_elements_at_0_K_eV": {"Hf": -5.27, "In": -0.03}, "in_equilibrium_with": ["solid InO from Alexandria", "solid HfO₂ from the Materials Project"]}}, "ground_state": {"method": "r²SCAN", "program": "our DFT code", "energy_above_hull_meV_per_atom": 0, "magnetic_order": "none"}, "notes_on_the_results": {"notes": ["Its formation energy is below zero at every Fermi level, so either the crystal takes up this defect in bulk, or a competing phase that would limit it isn't listed.", "Charges from +1 to −1 were calculated, in a supercell of 80 atoms whose images lie 10.2 Å apart. There, at one mean-value k-point, away from Γ, VASP relaxed 22 defect structures with PBEsol, and then, with r²SCAN, the best at each charge that the defect held. A relaxation stops, often at its first step in the second functional, once it is predicted to gain under 4 meV more in the first or 8 meV in the second, and that gain is counted. One that runs out of steps may have up to 50 meV left. The size correction (after Kumagai and Oba) uses a static permittivity of 10.5. Each of two sites of In had its own search through the charges. The numbers here are for the site In2, on which the defect costs least in r²SCAN, to within 0.05 eV, at a charge of +1.", "Aligned by the mean electrostatic potential, HSE06's valence-band top lies 0.72 eV below r²SCAN's, and its conduction-band bottom 0.21 eV above r²SCAN's, whose gap is 1.66 eV with the supercell's settings. Unless it is said below, a deep level stays put while those edges move, so its depth changes by that edge's shift.", "The formation energies and levels are from single points in our DFT code with r²SCAN, at the same k-point, on the structures that VASP relaxed: the perfect cell's and the defect's at a charge of +1. The elements' energies are our DFT code's too, as the chemical potentials are. The structures, the spins, the orbitals that decide which states count, the band masses and the changes in the larger supercell are VASP's. So are r²SCAN's own gap and band edges above. Any other structure's energy is VASP's, plus the two codes' difference at the nearest of those charges.", "With r²SCAN, VASP also relaxed the states that are stable or nearly so in a larger supercell, of 160 atoms whose images lie 14.4 Å apart, and corrected them likewise. That changed their energies by −0.02 eV at +1. The results include those changes, while the structures and any other state's energy are the first cell's. Counting from the valence-band top, the first cell alone gave (+1/0) shallow, about 0.026 eV from the conduction-band bottom by a hydrogen-like model.", "The level (+1/0) is shallow: no deeper state of its electron was found by a search that began in PBEsol, and a hydrogen-like model with a calculated band mass of 0.21 free-electron masses binds it by roughly 0.026 eV.", "At a charge of +1, it has 6 O at 2.06 to 2.17 Å, where In had 6 O at 2.14 to 2.23 Å.", "Where Hf has a partly filled d or f shell, its levels are less sure, since r²SCAN misplaces such a shell. At a charge of −1 the extra electrons spread widely from each of the search's usual starting structures that settled in PBEsol, whose conduction band lies too low. So four distorted starting structures were relaxed again at a k-point where that band lies 1.64 eV higher. None gave a settled structure with those electrons localised in the gap. A DX centre isn't ruled out.", "The levels on the other site are only for information, and are from r²SCAN's energies in the first supercell, counted from HSE06's valence-band top. On In1 it costs 0.14 eV more in mid-gap, and has (+1/0) shallow, about 0.026 eV from the conduction-band bottom by a hydrogen-like model.", "The functionals r²SCAN and HSE06 agree that this defect can turn positive (a donor level), and that it is stable at a charge of +1 and 0. A level counts here however deep it is, and needn't dope the crystal. Further charges may be stable in each. The one level that can be compared is (+1/0): r²SCAN and HSE06 make it shallow by the same hydrogen-like model, and differ by under 1% of the gap. These results aren't independent: the hybrid starts from r²SCAN's structures and spins and tries no other charge, and r²SCAN takes HSE06's band edges. The defect wasn't calculated in DD-RSH-CAM. The programs differ too, since r²SCAN's energies are our DFT code's and a hybrid's are VASP's, which can account for part of any disagreement."]}, "run_times": {"this_property": ["Our DFT code, r²SCAN single point, 3 runs: from 7 s (40 atoms, 3×3×3 k-mesh) to 19 s (80 atoms, 1 k-point, charged cell) on 4 vCPUs, summing to 40 s.", "Our DFT code, HSE06 single point with band energies (40 atoms, 3×3×3 k-mesh, bands at 4 k-points): 1.7 min on 32 vCPUs (AMD EPYC).", "Our DFT code, r²SCAN single point with band energies (40 atoms, 32 k-points, bands at 4 k-points): 18 s on 4 vCPUs (AMD EPYC).", "Our DFT code, r²SCAN DFPT Γ-point phonons, permittivity and Born charges with their ground state (40 atoms, 3×3×3 k-mesh, further k-points of its own for the field's response): 2.6 min on 16 vCPUs (AMD EPYC).", "pydefect, finite-size charge corrections, 21 runs: 1 to 3 s each on 4 vCPUs (AMD EPYC), summing to 43 s.", "Its runs, timed or not, include those on the perfect crystal, and any on an element, but not those behind its hull of competing phases."]}}